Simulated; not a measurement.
{"formula": "Cs2PoBr4Cl2", "space_group": "I4/mmm", "property": "refractive index and optical absorption", "method": {"name": "r²SCAN+rVV10 by independent particles, moved to HSE06's gap, without excitons, local fields, phonons or spin–orbit coupling", "program": "dft", "known_error": "In our tests on 54 crystals with direct gaps over 1.2 eV, it missed the refractive index measured below the gap by 3% on average, while Abbe numbers were about a quarter too high, and absorption near the edge was often only half the measured."}, "notes": ["The onsets share the error of HSE06's gap. We have no test against measurement on compounds of Po or At, and in our tests on 56 of Tl, Pb or Bi, HSE06 without spin–orbit coupling missed the measured gap by 0.5 eV on average, and was usually too wide.", "Coordinates of k are in the reciprocal axes of the conventional cell.", "The remaining notes are on the crystal's structure and ground state.", "Nearly all the compounds of Po from which the hull is built are copies of like elements' compounds, so a missing competing phase is likelier than usual.", "Without spin–orbit coupling, the gap in r²SCAN+rVV10 of a compound of Pb, Bi or Po can be far wider than the real one, as it is in PbTe and Bi₂Te₃.", "With spin–orbit coupling a gap in r²SCAN+rVV10 is usually too narrow, so it needn't be nearer the real one than the gap without."], "caution": "Some of these results are doubtful; see the notes after them.", "structure": {"cell": {"a": 7.653, "c": 10.761}, "sites": [["Cs", "4d", 0, 0.5, 0.25], ["Po", "2a", 0, 0, 0], ["Br", "8h", 0.2554, 0.2554, 0], ["Cl", "4e", 0, 0, 0.2429]], "relaxed_in": "r²SCAN+rVV10", "starting_structure": "a guess, made by putting other elements into another crystal's structure, with its cell estimated from like compounds, by learned potentials and a fit to DFT's volumes"}, "values": {"refractive_index_at_long_wavelengths": 2.05, "electronic_permittivity": 4.2, "refractive_index_at_589_nm": 2.16, "refractive_index_at_589_nm_by_polarisation": {"across c": 2.22, "along c": 2.04}, "birefringence_at_long_wavelengths": 0.125, "birefringence_at_589_nm": 0.175, "abbe_number": 12, "onset_of_direct_absorption_at_1_per_μm_eV": 3.65, "onset_above_band_gap_eV": 0.36, "onset_of_direct_absorption_at_10_per_μm_eV": 3.74, "direct_absorption_at_589_nm_per_μm": 0, "efficiency_of_an_ideal_solar_cell_0.5_μm_thick_by_direct_absorption_percent": 0.6}, "ground_state": {"method": "r²SCAN+rVV10", "program": "dft", "energy_above_hull_meV_per_atom": 4, "magnetic_order": "none"}, "notes_on_the_results": {"notes": ["Every transition is moved up by 0.46 eV, which makes the least direct gap 3.65 eV, as in HSE06. The band gap in HSE06 is 3.30 eV, and without phonons nothing is absorbed between the two.", "The transition across r²SCAN+rVV10's least direct gap, at the zone-boundary point k = (0.5, 0, 0.5), is allowed: its Kane energy 2|p|²/m is 1.94 eV, as a mean over polarisations (2.6 across c and 0.57 along c). Another strong transition lies only 0.14 eV higher, and isn't counted.", "Up to 11 eV, the mean ε₂, smoothed by 0.1 eV, has peaks of 6.5 at 4.8 eV and 4.4 at 8.6 eV.", "Spin–orbit coupling, which is left out, narrows the least direct gap by 0.87 eV, and may move the onsets by as much. A solar cell's efficiency could be far from this one."]}, "run_times": {"this_property": ["HSE06 single point with band energies (9 atoms, 3×3×3 k-mesh, bands at 4 k-points): 21 s on 16 vCPUs (Intel Xeon).", "r²SCAN+rVV10 single point with independent-particle optics, 2 runs (9 atoms, 75 k-points): 29 s (1 k-point for the optics, 22 empty bands) and 2.6 min (55 empty bands, k·p interpolation between the k-points) on 4 vCPUs (Intel Xeon).", "Together these used 18 vCPU-minutes."]}}